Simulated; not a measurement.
{"material": "amorphous SiO₂/largely crystalline HfO₂ with an oxide layer of Ce, at 3.6×10¹⁴ cations/cm²", "family": "thinner and thicker dipole layers between amorphous silica and largely crystalline hafnia", "design": {"dopant": "Ce", "codopant": null, "share": 50, "cations": 4}, "added_cations_1e14_per_cm2": {"Ce": 3.63}, "method": "Learned potentials made this structure. NEP89 quenched the two films, and PET-MAD relaxed them, and then, with every mass set to 25 u, melted the middle of the stack at 5000 K, held it at 3200 K for 4.5 ps, cooled it to 1400 K in 9 ps and then to 100 K, and relaxed it. r²SCAN at 500 eV (PAW, Γ point, dipole correction) then relaxed it for up to 12 steps, towards 0.12 eV/Å. Atoms tagged 0 stayed where the potentials put them, and those tagged 2 moved as one body. The undoped stacks' and crystalline oxides' values were calculated beforehand in the DFT code, with the same PAW files. A threshold shift is the vacuum step of a blank, which is the same stack with a layer of HfO₂, less this stack's. The blank's layer has as many cations as this one. What HSE06 adds to the blank is taken from a blank with eight. No cell was tested for whether bonds still join the silica to the hafnia.", "check_against_measurements": "At this dose the method failed its check. With La, Al and Y, mean shifts from the blank were 0.165 V off, where predicting no shift gives 0.166, though the three came out in the measured order. From the stack with no layer, which wasn't the check's zero, they were 0.05 V off. The measured values were interpolated or scaled from other doses, and the other elements and quantities are unchecked at this one. No measured shift was compared for Ce.", "limits": "There is no silicon channel, gate metal or fixed charge, and the layer was put at the interface by hand. The potentials have no explicit long-range electrostatics. PET-MAD's energies favour large dipoles more than r²SCAN's do, so it probably exaggerates differences between layers. The slab's free faces can set its gap. The melt's height is fixed by an assumed volume for each oxide, which the added thickness mostly repeats.", "note": "This is one small glass. Its step scatters from glass to glass by 0.6 to 1.2 V, depending on the layer, so only the mean of many is a prediction. A state's shares are as the DFT code divides it among the atoms, and another division would give other shares.", "zero_of_the_shifts": "The blank only adds HfO₂ to HfO₂, which should shift nothing, yet its vacuum step lies 0.21 ± 0.05 V from that of the stack with no layer, for an unknown cause. So the zero of these shifts is unsure by about that much, and those from the blank were mostly more negative than the measured ones.", "threshold_shift_of_all_cells_V": {"mean": -0.343, "standard_error": 0.061, "cells": 125, "mean_from_the_stack_with_no_layer": -0.133}, "r2SCAN": {"vacuum_step_hafnia_less_silica_eV": -0.227, "slab_gap_eV": 0.744, "highest_filled_state_shares": {"O": 0.94, "Si": 0.0, "Hf": 0.05, "Ce": 0.0}, "lowest_empty_state_shares": {"O": 0.04, "Si": 0.0, "Hf": 0.0, "Ce": 0.96}, "threshold_shift_V": -1.024, "largest_force_left_eV_per_angstrom": 0.334, "dopants": {"Ce": {"effective_coordination_number": 3.82, "oxygen_bond_angstrom": 2.171, "share_of_its_oxygens_on_Si": 0.75, "share_of_its_oxygens_on_Hf": 0.38}}, "Si_O_Si_bridges": 40, "oxygens_on_one_Si": 16, "O_O_bonds": 0}, "structure_from_the_learned_potentials": {"cell_angstrom": [10.5, 10.5, 28.0], "elements": "O O Si O O O O O O Si Si Si Si O O Si O Si O O O Si Si O O Si O O Si O O O O Si O Si Si O O Si O O O O O O O O Si O O O Si O O O O Si Si Si Si O Si Si O O O O O Si O O Hf O O Hf O Hf Hf O O O Hf Hf O O Hf O Hf O Hf O O O Hf O Hf O O O O O Hf O O O O O O O O O O O O O O O O Hf O O Hf Hf O O O Hf O O Hf Hf O O O Hf O O Hf Hf O Hf Hf Hf O O Ce O Ce O Ce Ce O O O O", "tags": "110010010100100011101110111010101001111001101001011001010110000100111010212121212121211122222212111112212222111211112111111211222211222212212122111111111111", "positions_angstrom": [[10.35, 1.545, 15.277], [4.355, 8.427, 9.994], [0.344, 5.976, 6.25], [9.718, 9.804, 5.439], [5.15, 1.873, 10.181], [4.152, 6.838, 7.937], [7.251, 0.693, 5.323], [2.016, 4.503, 12.061], [0.529, 8.757, 7.557], [4.926, 7.262, 11.014], [0.458, 9.596, 8.93], [3.5, 6.407, 6.51], [3.592, 4.773, 11.948], [6.832, 5.11, 6.8], [0.654, 3.058, 7.982], [5.507, 4.121, 6.669], [6.806, 10.418, 9.806], [7.442, 8.116, 12.453], [8.112, 5.547, 9.223], [6.113, 8.684, 7.943], [2.921, 2.222, 8.843], [4.264, 2.972, 9.393], [7.372, 5.74, 10.624], [4.323, 5.068, 6.053], [8.127, 9.543, 12.01], [9.257, 10.163, 10.998], [1.162, 6.159, 17.0], [5.189, 3.599, 8.177], [1.307, 2.068, 9.054], [5.562, 2.706, 5.797], [7.276, 4.378, 11.465], [8.28, 10.356, 7.526], [2.651, 3.156, 18.342], [6.818, 10.139, 8.21], [4.544, 0.043, 5.407], [6.94, 1.912, 13.877], [2.722, 9.19, 14.08], [5.852, 8.194, 12.009], [9.54, 9.269, 9.685], [5.759, 1.071, 5.96], [3.595, 9.379, 7.557], [5.938, 6.336, 10.192], [10.006, 4.036, 12.232], [9.48, 6.137, 7.18], [2.088, 8.587, 12.657], [8.721, 3.647, 7.53], [3.735, 7.748, 5.548], [1.538, 9.043, 10.007], [0.486, 8.895, 5.923], [0.971, 2.553, 10.549], [8.067, 6.804, 11.68], [1.92, 6.02, 6.728], [4.563, 8.34, 8.361], [1.25, 2.234, 13.151], [1.916, 9.595, 5.478], [3.999, 4.137, 10.487], [0.292, 7.362, 5.354], [1.599, 9.637, 11.535], [0.925, 3.312, 12.0], [8.717, 0.44, 6.055], [3.476, 9.358, 5.929], [0.119, 4.393, 5.771], [10.071, 3.192, 6.766], [1.377, 1.526, 14.601], [9.642, 1.796, 6.053], [0.574, 0.648, 8.553], [0.098, 10.135, 11.935], [2.688, 0.338, 11.387], [1.748, 10.456, 14.413], [8.234, 5.179, 7.667], [9.042, 1.188, 10.544], [5.866, 0.78, 7.556], [6.648, 5.942, 21.15], [7.672, 8.076, 14.01], [4.899, 7.055, 20.859], [6.728, 6.776, 17.283], [6.646, 4.569, 22.622], [4.933, 4.286, 15.232], [1.4, 3.278, 22.25], [10.275, 8.498, 18.15], [3.15, 4.569, 22.621], [6.69, 0.44, 18.891], [8.399, 8.528, 22.246], [3.271, 1.705, 17.284], [1.402, 9.784, 20.664], [2.787, 8.107, 15.253], [8.572, 4.454, 18.558], [10.136, 5.675, 19.118], [3.148, 5.942, 21.148], [3.148, 9.819, 22.622], [10.149, 0.695, 21.146], [10.149, 4.572, 22.623], [3.149, 2.128, 22.677], [6.649, 7.378, 22.675], [1.348, 9.737, 18.613], [1.4, 4.533, 20.666], [9.946, 6.989, 16.488], [8.534, 5.608, 16.945], [3.52, 5.182, 16.196], [4.846, 0.184, 17.052], [6.782, 3.35, 14.589], [8.397, 4.533, 20.668], [8.399, 3.278, 22.25], [2.543, 2.239, 15.458], [10.149, 2.13, 22.674], [3.148, 7.378, 22.673], [4.899, 1.807, 20.86], [10.149, 7.381, 22.674], [6.166, 5.726, 15.641], [4.951, 7.731, 17.191], [8.151, 8.17, 16.747], [8.397, 9.783, 20.662], [10.325, 8.537, 15.211], [10.02, 0.48, 19.04], [4.391, 4.322, 13.259], [3.212, 0.433, 19.052], [8.398, 7.058, 20.859], [10.415, 3.439, 17.98], [6.865, 5.6, 18.915], [6.574, 1.366, 17.043], [5.094, 2.72, 16.658], [6.952, 0.772, 15.028], [10.009, 1.658, 17.313], [6.648, 0.692, 21.15], [3.009, 5.983, 18.95], [6.694, 8.379, 18.823], [10.148, 9.821, 22.616], [1.4, 8.528, 22.246], [4.898, 9.78, 20.665], [1.4, 1.81, 20.859], [8.392, 9.42, 18.534], [1.514, 4.747, 18.556], [4.9, 4.531, 20.664], [6.65, 2.128, 22.676], [6.649, 9.819, 22.621], [4.899, 8.526, 22.249], [4.162, 9.801, 13.569], [8.398, 1.809, 20.859], [3.148, 0.693, 21.15], [3.094, 6.951, 16.902], [1.398, 7.058, 20.858], [4.835, 9.358, 18.544], [10.148, 5.944, 21.15], [4.9, 3.277, 22.248], [8.273, 2.092, 12.985], [3.824, 6.399, 11.748], [8.869, 9.772, 14.83], [9.746, 5.848, 14.676], [7.302, 2.199, 10.846], [5.881, 1.548, 12.684], [8.587, 4.668, 13.668], [4.73, 0.002, 11.666], [8.019, 2.685, 17.634], [1.366, 0.689, 17.248], [2.876, 8.561, 18.258], [8.495, 0.215, 16.931]]}, "structure_after_r2SCAN": {"cell_angstrom": [10.5, 10.5, 28.0], "elements": "O O Si O O O O O O Si Si Si Si O O Si O Si O O O Si Si O O Si O O Si O O O O Si O Si Si O O Si O O O O O O O O Si O O O Si O O O O Si Si Si Si O Si Si O O O O O Si O O Hf O O Hf O Hf Hf O O O Hf Hf O O Hf O Hf O Hf O O O Hf O Hf O O O O O Hf O O O O O O O O O O O O O O O O Hf O O Hf Hf O O O Hf O O Hf Hf O O O Hf O O Hf Hf O Hf Hf Hf O O Ce O Ce O Ce Ce O O O O", "tags": "110010010100100011101110111010101001111001101001011001010110000100111010212121212121211122222212111112212222111211112111111211222211222212212122111111111111", "positions_angstrom": [[10.498, 1.57, 15.122], [4.389, 8.448, 9.999], [0.344, 5.976, 6.25], [9.718, 9.804, 5.439], [5.148, 1.933, 10.194], [4.152, 6.838, 7.937], [7.251, 0.693, 5.323], [1.94, 4.582, 12.052], [0.529, 8.757, 7.557], [4.924, 7.267, 11.025], [0.458, 9.596, 8.93], [3.5, 6.407, 6.51], [3.521, 4.792, 11.868], [6.832, 5.11, 6.8], [0.654, 3.058, 7.982], [5.507, 4.121, 6.669], [6.76, 10.421, 9.803], [7.472, 8.043, 12.409], [8.112, 5.548, 9.212], [6.113, 8.684, 7.943], [2.894, 2.202, 8.87], [4.235, 2.985, 9.38], [7.318, 5.662, 10.588], [4.323, 5.068, 6.053], [8.131, 9.441, 11.91], [9.281, 10.101, 10.967], [1.523, 5.986, 16.693], [5.189, 3.599, 8.177], [1.272, 2.086, 9.084], [5.562, 2.706, 5.797], [7.201, 4.261, 11.331], [8.28, 10.356, 7.526], [2.964, 3.161, 18.011], [6.818, 10.139, 8.21], [4.544, 0.043, 5.407], [7.243, 1.79, 13.662], [2.842, 9.219, 13.963], [5.862, 8.134, 12.07], [9.571, 9.166, 9.681], [5.759, 1.071, 5.96], [3.595, 9.379, 7.557], [5.91, 6.332, 10.177], [9.904, 4.058, 12.445], [9.48, 6.137, 7.18], [2.246, 8.586, 12.542], [8.721, 3.647, 7.53], [3.735, 7.748, 5.548], [1.58, 9.05, 9.963], [0.486, 8.895, 5.923], [0.838, 2.68, 10.519], [8.031, 6.695, 11.654], [1.92, 6.02, 6.728], [4.563, 8.34, 8.361], [1.311, 2.24, 12.996], [1.916, 9.595, 5.478], [3.878, 4.183, 10.395], [0.292, 7.362, 5.354], [1.654, 9.644, 11.478], [0.815, 3.405, 12.005], [8.717, 0.44, 6.055], [3.476, 9.358, 5.929], [0.119, 4.393, 5.771], [10.071, 3.192, 6.766], [1.499, 1.533, 14.42], [9.642, 1.796, 6.053], [0.574, 0.648, 8.553], [0.118, 10.052, 11.924], [2.698, 0.377, 11.313], [1.781, 10.441, 14.219], [8.234, 5.179, 7.667], [9.097, 1.062, 10.307], [5.866, 0.78, 7.556], [6.901, 5.965, 20.877], [7.958, 7.903, 13.917], [5.152, 7.078, 20.586], [6.954, 6.748, 16.978], [6.9, 4.592, 22.349], [5.265, 4.206, 14.918], [1.653, 3.301, 21.977], [10.542, 8.461, 18.075], [3.403, 4.592, 22.348], [6.942, 0.406, 18.633], [8.652, 8.551, 21.973], [3.527, 1.664, 16.987], [1.654, 9.806, 20.391], [2.96, 8.148, 15.127], [8.804, 4.418, 18.291], [10.332, 5.781, 18.709], [3.401, 5.965, 20.875], [3.401, 9.842, 22.349], [10.402, 0.718, 20.873], [10.402, 4.594, 22.35], [3.402, 2.151, 22.404], [6.902, 7.401, 22.402], [1.629, 9.739, 18.364], [1.653, 4.556, 20.394], [10.27, 6.919, 16.587], [8.789, 5.449, 16.552], [4.081, 5.243, 15.977], [5.104, 0.156, 16.796], [7.182, 3.274, 14.302], [8.65, 4.556, 20.394], [8.652, 3.301, 21.977], [2.74, 2.203, 15.2], [10.402, 2.153, 22.401], [3.401, 7.401, 22.4], [5.152, 1.83, 20.587], [10.402, 7.404, 22.401], [6.611, 5.683, 15.153], [5.24, 7.736, 16.87], [8.44, 8.056, 16.609], [8.65, 9.806, 20.389], [10.667, 8.656, 15.411], [10.282, 0.451, 18.796], [4.429, 4.262, 13.082], [3.46, 0.439, 18.77], [8.651, 7.08, 20.586], [10.646, 3.377, 17.917], [7.125, 5.59, 18.588], [6.832, 1.308, 16.784], [5.362, 2.658, 16.312], [7.239, 0.671, 14.828], [10.218, 1.635, 17.138], [6.901, 0.715, 20.877], [3.263, 5.962, 18.686], [6.918, 8.335, 18.578], [10.401, 9.844, 22.343], [1.653, 8.551, 21.973], [5.151, 9.803, 20.392], [1.653, 1.833, 20.586], [8.624, 9.368, 18.336], [1.792, 4.683, 18.308], [5.153, 4.554, 20.392], [6.903, 2.151, 22.403], [6.902, 9.842, 22.348], [5.152, 8.549, 21.976], [4.25, 9.93, 13.504], [8.652, 1.832, 20.586], [3.401, 0.715, 20.878], [3.379, 6.921, 16.707], [1.651, 7.081, 20.585], [5.1, 9.342, 18.3], [10.401, 5.966, 20.878], [5.153, 3.3, 21.975], [8.487, 1.582, 12.671], [3.791, 6.412, 11.72], [9.238, 9.7, 14.652], [10.192, 6.216, 14.557], [7.432, 2.171, 10.741], [6.02, 1.567, 12.589], [8.676, 5.181, 13.956], [4.767, 0.091, 11.577], [8.255, 2.655, 17.376], [1.6, 0.694, 17.005], [3.161, 8.534, 18.044], [8.758, 0.14, 16.714]]}, "run_times": ["melt and quench of 2 cells with the learned potential PET-MAD, 64 runs (156 atoms): 2,606 to 5,207 s each on 4 vCPUs (AMD EPYC, Intel Xeon).", "r²SCAN relaxation, 128 runs (156 atoms): 310 to 4,120 s each on 16 vCPUs (AMD EPYC, Intel Xeon).", "HSE06 single point, 4 runs (156 atoms): 414 to 1,351 s each on 16 vCPUs (AMD EPYC)."]}